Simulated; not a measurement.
{"subject": "Segregation of H as an interstitial to the coincidence interface of C54 TiSi2(001) with Ru(0001)", "series": ["Guests as interstitials at the coincidence interface of C54 TiSi2(001) with Ru(0001), in which the guest changes", "H as an interstitial at the interfaces of TiSi2 (C54), in which the other material or the faces that meet changes"], "method": "Plane-wave PAW r²SCAN, at a cutoff of 510 eV, with no spin–orbit coupling, zero-point energy or entropy. The periodic cell has 132 sites and one guest for every 0.79 nm² of the interface, 9.5 Å from its images. Its size is fixed, and its second interface, whose atoms are held, is 14.9 Å away across the TiSi2. The learned potential PET-MAD proposed forms at the interface from 66 starts. r²SCAN relaxed 10 of those forms, mostly the likeliest to be lowest. The perfect crystal, in a cell of 96 sites, was searched likewise. Throughout, the perfect crystal included, the guest is an added atom. It may prefer another sort of site, which isn't compared here. A guest beside a vacancy wasn't tried, and a large one may lie lower there. Nor was it tried on the sites of the Ru or inside that, where it may lie lower. Relaxations ran to 0.015 eV/Å, looser than the program's default, on 6 k-points with a Gaussian smearing of 0.25 eV. Each energy is a single point on 31 k-points, at a smearing of 0.15 eV, with a search for lower electronic states, extrapolated to no smearing. In those the program solves a few k-points and interpolates to the rest, which isn't its default, and the search's trials take a coarser mesh. The other cells' meshes are about as dense. The other methods are such single points on r²SCAN's lowest structures, scaled to their own volume of TiSi2: PBEsol (480 eV, lengths × 0.996) and RPBE (480 eV, lengths × 1.0114). Neighbours are an element's atoms up to 1.25 times as far as its nearest. A segregation energy is a form's energy less that of the guest's lowest form in the perfect crystal, so a negative one means that the interface binds it. Whether the guest would dissolve or precipitate isn't tested.", "known_errors": "In our tests on 6 cases at interfaces, twice the area moved the lowest segregation energy by 0.04 eV on average (8% of the mean size, and at most 0.11 eV), and the change in the work of separation by 0.07 eV on average (8% of the mean size, and at most 0.18 eV). Harder searches on other potentials found a form over 0.05 eV lower, in the bulk or at the interface, in none of 20 random cases, and on the faces in 4 of 20. None of those tests had a compound wire or SiO2. An added guest in a conducting compound has many forms. ", "lab_check": "Too few measurements could be compared to pass or fail our segregation energies at interfaces. Against the only one, a loosely measured enthalpy at Al's interface with Al₂O₃, r²SCAN bound the guest too weakly, by 57% of the measured size.", "clean_interface": {"method": "r²SCAN", "surface_cells_of_wire_and_partner": [1, 3], "angle_between_their_shortest_lattice_vectors_deg": 29.9, "wire_strain_percent": 0, "partner_principal_strains_percent": [2.0, 1.4], "wire_thickness_A": 14.9, "partner_thickness_A": 8.4, "wire_atoms_in_a_full_layer": 12, "wire_atoms_added_at_the_interface": 0, "wires_outer_layers": [{"atoms": 12, "spacing_from_the_partners_first_layer_A": 1.99}], "pairs_across_the_interface": {"Si-Ru": {"shortest_A": 2.45, "within_3.08_A": {"pairs_per_nm2": 30.5, "mean_A": 2.51}}, "Ti-Ru": {"shortest_A": 2.61, "within_3.67_A": {"pairs_per_nm2": 15.3, "mean_A": 2.63}}}, "work_of_separation_J_m2": 4.92, "work_of_parting_one_layer_within_the_wire_J_m2": 3.43, "found_by": "learned potentials' searches over translations and the number of the wire's formula units, with the lowest forms relaxed in r²SCAN. The orientation and termination were chosen, and the interface was kept sharp."}, "in_the_perfect_crystal": [{"form": "interstitial", "r²SCAN": {"nearest_site_of_the_clean_cell_A": 1.62, "guest_to_neighbours_A": {"Si": [1.79, 1.82], "Ti": [1.82, 1.85]}, "guest_Voronoi_volume_A3": 8.0, "largest_move_of_the_host_A": 0.18, "guest_Bader_charge_e": -0.68}}], "at_the_interface": [{"form": "interstitial, 2.2 Å from the plane", "such_places_per_nm2": 5.09, "r²SCAN": {"nearest_site_of_the_clean_cell_A": 1.66, "guest_to_neighbours_A": {"Si": [1.79, 1.89], "Ti": [1.81, 1.82]}, "guest_Voronoi_volume_A3": 8.1, "largest_move_of_the_host_A": 0.14, "guest_Bader_charge_e": -0.67, "segregation_energy_eV": -0.1}}, {"form": "interstitial, 2.1 Å from the plane", "such_places_per_nm2": 5.09, "r²SCAN": {"nearest_site_of_the_clean_cell_A": 1.63, "guest_to_neighbours_A": {"Si": [1.82, 1.82], "Ti": [1.84, 1.86]}, "guest_Voronoi_volume_A3": 8.3, "largest_move_of_the_host_A": 0.2, "guest_Bader_charge_e": -0.67, "segregation_energy_eV": -0.09}}, {"form": "interstitial, 2.1 Å from the plane", "such_places_per_nm2": 5.09, "r²SCAN": {"nearest_site_of_the_clean_cell_A": 1.73, "guest_to_neighbours_A": {"Ti": [1.81, 1.83], "Si": [1.83, 1.83]}, "guest_Voronoi_volume_A3": 8.1, "largest_move_of_the_host_A": 0.1, "guest_Bader_charge_e": -0.67, "segregation_energy_eV": -0.05}}, {"form": "interstitial, 2.1 Å from the plane", "such_places_per_nm2": 5.09, "r²SCAN": {"nearest_site_of_the_clean_cell_A": 1.66, "guest_to_neighbours_A": {"Si": [1.77, 1.81], "Ti": [1.84, 1.84]}, "guest_Voronoi_volume_A3": 8.1, "largest_move_of_the_host_A": 0.15, "guest_Bader_charge_e": -0.7, "segregation_energy_eV": 0.01}}, {"form": "interstitial, 0.3 Å from the plane, towards the Ru", "such_places_per_nm2": 5.09, "r²SCAN": {"nearest_site_of_the_clean_cell_A": 1.67, "guest_to_neighbours_A": {"Ru": [1.73, 1.74, 1.92], "Si": [2.07, 2.14], "Ti": [2.08]}, "guest_Voronoi_volume_A3": 7.5, "largest_move_of_the_host_A": 0.12, "guest_Bader_charge_e": -0.28, "segregation_energy_eV": 0.1}}, {"form": "interstitial, 1.5 Å from the plane, towards the Ru", "such_places_per_nm2": 5.09, "r²SCAN": {"nearest_site_of_the_clean_cell_A": 1.64, "guest_to_neighbours_A": {"Ru": [1.73, 1.75, 1.77, 1.78]}, "guest_Voronoi_volume_A3": 8.2, "largest_move_of_the_host_A": 0.12, "guest_Bader_charge_e": -0.28, "segregation_energy_eV": 0.12}}], "lowest_form": {"segregation_energy_eV": {"r²SCAN": -0.1, "PBEsol": -0.09, "RPBE": -0.11}, "agreement": "The methods agree on the sign. In r²SCAN, PBEsol and RPBE the interface binds the guest. They span 0.02 eV, or 18% of the largest."}, "cohesion": {"method": "The cell is parted between its two materials by 13 Å of vacuum, with a dipole correction, and relaxed. The change in the work of separation is the guest's energy on the faces less that in its lowest form at the interface (Rice and Wang's measure), so a positive one strengthens it and a negative one embrittles it. This is ideal brittle parting, with no plasticity, and it matters only as far as the guest gathers there. r²SCAN relaxed 9 of the potential's forms on the faces. The two materials stay joined at the cell's second interface.", "lab_check": "This sort missed its lab check, of the sign of a guest's effect on adhesion. With the guest in the lowest form that counted on either face, r²SCAN (in some cases r²SCAN+rVV10) had the right sign in 12 of 13 cases where it lowers a measured adhesion, and in 6 of 11 where it raises one (3 of 11 before we found values on oxides' faces unsound, and stopped counting them). With the guest kept on the wire's face those were 9 of 13 and 9 of 11. Most of the measurements are loose, and a bare face can be far more reactive than a real one.", "with_the_guest_on_the_face_of_the_wire": {"form": "added, 1.2 Å beyond the outermost plane of the face of TiSi2", "r²SCAN": {"guest_to_neighbours_A": {"Si": [1.64], "Ti": [2.0]}, "largest_move_of_the_host_A": 0.12, "guest_Bader_charge_e": -0.7, "change_in_work_function_eV": 0.04, "segregation_energy_eV": -0.77}, "change_in_work_of_separation_eV_per_guest": {"r²SCAN": -0.67, "PBEsol": -0.55, "RPBE": -0.66}, "at_this_coverage": {"r²SCAN": {"J_m2": -0.14, "percent_of_the_clean_work": -2.8}}, "agreement": "The methods agree on the sign. In r²SCAN, PBEsol and RPBE it lowers the work of this parting, which isn't the easiest. They span 0.12 eV, or 18% of the largest."}, "with_the_guest_on_the_face_of_the_other_material": {"form": "added, 1.0 Å beyond the outermost plane of the face of Ru", "r²SCAN": {"guest_to_neighbours_A": {"Ru": [1.89, 1.9, 1.9]}, "largest_move_of_the_host_A": 0.02, "guest_Bader_charge_e": -0.3, "change_in_work_function_eV": 0.03, "segregation_energy_eV": -1.18}, "change_in_work_of_separation_eV_per_guest": {"r²SCAN": -1.08, "PBEsol": -1.04, "RPBE": -1.01}, "at_this_coverage": {"r²SCAN": {"J_m2": -0.22, "percent_of_the_clean_work": -4.5}}, "agreement": "The methods agree on the sign. In r²SCAN, PBEsol and RPBE it lowers the work of separation of the interface. They span 0.07 eV, or 6% of the largest."}, "notes_on_the_results": {"doubts": ["The clean TiSi2 parts more easily within itself, so this isn't where the joint would break, and its own atoms may also gain by staying on the other face."]}}, "structure": {"about": "The lowest form at the interface, relaxed in r²SCAN, in Å, from the guest outwards. The interface is normal to z.", "cell": [[9.515, 0.0, 0.0], [4.715, 8.265, 0.0], [-1.969, -2.081, 23.231]], "atoms": "H 0.00 0.00 0.00; Si 1.35 0.53 -1.06; Ti 1.13 -0.96 1.04; Ti -1.20 -0.95 -0.99; Si -1.33 0.37 1.29; Si -1.26 1.79 -1.06; Si 1.10 1.85 1.27; Si 1.17 -2.40 -1.04; Si -1.28 -2.33 1.24; Ru 0.26 0.35 3.15; Ti 0.00 1.13 -3.16; Ti 1.17 3.17 -0.98; Si 0.05 -1.60 -3.15; Ti -1.28 3.16 1.06; Si -3.55 0.47 -1.02; Si 3.51 0.37 1.24; Ti 3.57 -0.94 -0.98; Ti -3.65 -0.96 1.05; Ru 0.27 -2.39 3.12; Si 2.35 -0.31 -3.17; Si -1.15 -3.66 -1.02; Si -2.41 -0.28 -3.15; Ru -2.14 -1.03 3.21; Si 3.57 1.79 -1.02; Si 1.16 -3.77 1.24; Ru -2.14 1.76 3.16; Ru 2.61 -1.02 3.21; Si -3.69 1.82 1.24; Si -3.60 -2.38 -1.03; Ru 2.63 1.74 3.14; Ru 0.21 3.12 3.22; Si -2.36 2.54 -3.16; Si 2.41 2.54 -3.15; Ti 3.47 3.19 1.07; Ti -2.36 -3.01 -3.15; Si -0.05 3.85 -3.14; Ti 2.40 -3.01 -3.16; Si -0.03 -0.27 -5.28; Si -3.61 -3.76 1.24; Ru -2.10 -3.78 3.17; Ru 1.04 -1.02 5.28; Ru -1.34 0.35 5.30; Ru -4.50 0.35 3.17; Ru 1.03 1.74 5.31; Ti 4.75 1.13 -3.16; Si 0.02 2.52 -5.28; Si -4.71 -1.60 -3.15; Ti 2.37 1.13 -5.28; Ti -2.39 1.13 -5.28; Ru -1.32 -2.39 5.31; Ru -4.49 -2.39 3.13; Si -2.34 -1.61 -5.28; Si 2.42 -1.62 -5.29; Ti 0.01 -3.01 -5.28; Ru -1.36 3.11 5.29; Ru 3.42 0.35 5.31; Ru -3.72 -1.02 5.29; Si -6.04 -2.32 1.23; Ru 1.06 -3.78 5.30; Ru 4.98 3.11 3.22; Ru -3.73 1.74 5.31; Ti 5.93 3.18 -0.99; Si 4.70 3.85 -3.15; Si 2.33 3.86 -5.28; Ru 3.40 3.11 5.29; Si -5.90 -3.66 -1.01; Si 4.73 -0.27 -5.28; Ru 0.25 0.35 7.37; Ru -3.70 -3.77 5.31; Si -1.14 0.47 -7.41; Si 4.78 2.52 -5.28; Ti 1.20 -0.93 -7.41; Ti -4.74 -3.01 -5.28; Si 1.14 1.81 -7.42; Ru 0.27 -2.40 7.37; Ru -2.13 -1.03 7.40; Si -1.21 -2.32 -7.42; Ru -2.13 1.73 7.37; Ru 2.62 -1.03 7.40; Ru 2.62 1.73 7.37; Ru 0.22 3.11 7.40; Ti -1.20 3.20 -7.41; Si 3.61 0.47 -7.41; Ti -3.56 -0.93 -7.41; Ru -6.08 -2.39 5.31; Ru -6.85 -3.78 3.17; Si 3.55 -2.33 -7.42; Ru -2.11 -3.78 7.37; Ru -4.51 0.35 7.37; Si 1.21 4.60 -7.41; Ti 3.56 3.20 -7.41; Ru -4.49 -2.40 7.37; Ru 4.98 3.11 7.40; Ru -1.35 0.34 9.47; Si 1.23 0.46 -9.54; Si 5.90 1.81 -7.42; Si 7.09 3.87 -5.29; Ru 1.06 -1.02 9.55; Ti -1.19 -0.92 -9.57; Ru 1.03 1.74 9.51; Si -1.25 1.82 -9.53; Si 1.15 -2.31 -9.53; Ru -1.32 -2.39 9.51; Ru 3.41 0.34 9.47; Ru -1.34 3.11 9.55; Ti 1.17 3.21 -9.57; Si -3.52 0.46 -9.54; Ru 1.05 -3.79 9.47; Ti 3.57 -0.92 -9.57; Ru -3.70 -1.02 9.55; Si 3.50 1.82 -9.53; Ru -3.72 1.74 9.51; Si -3.61 -2.31 -9.53; Si 5.97 4.60 -7.41; Ru 3.41 3.11 9.55; Si -1.17 4.59 -9.54; Ru -6.87 -3.78 7.37; Ru -3.71 -3.79 9.47; Si 3.59 4.59 -9.54; Si 0.30 0.42 11.44; Ru -6.08 -2.39 9.51; Si 0.36 -2.41 11.44; Ti 5.93 3.21 -9.57; Si -2.04 1.72 11.44; Ti -2.03 -1.01 11.61; Si 2.72 1.72 11.44; Ti 2.73 -1.01 11.61; Si -2.05 -3.71 11.44; Si -4.45 0.42 11.44; Si -4.40 -2.41 11.44; Ti 0.37 -5.15 11.61; Ti -4.38 -5.15 11.61; Si -6.81 -3.71 11.44"}, "run_times": ["relaxations with the learned potential PET-MAD, which propose the guest's sites, 4 runs (96 to 132 atoms): 198 to 350 s each on 16 vCPUs (AMD EPYC).", "r²SCAN relaxation, 29 runs (96 to 133 atoms): 71 to 3,941 s each on 8 vCPUs (AMD EPYC, Intel Xeon).", "r²SCAN single point, with a search for lower electronic states, in the DFT code, 2 runs (96 to 97 atoms): 318 to 368 s each on 8 vCPUs (AMD EPYC).", "PBEsol stresses of the perfect crystal, for its lattice, in the DFT code (6 atoms): 76 s on 16 vCPUs (AMD EPYC).", "PBEsol single point, with a search for lower electronic states, in the DFT code, 2 runs (96 to 97 atoms): 182 to 226 s each on 8 vCPUs (AMD EPYC).", "RPBE stresses of the perfect crystal, for its lattice, in the DFT code (6 atoms): 59 s on 16 vCPUs (AMD EPYC).", "RPBE single point, with a search for lower electronic states, in the DFT code, 2 runs (96 to 97 atoms): 148 to 230 s each on 8 vCPUs (AMD EPYC).", "r²SCAN single point, with a search for lower electronic states, in the DFT code, 8 runs (132 to 133 atoms): 459 to 2,008 s each on 16 vCPUs (AMD EPYC, AMD EPYC 9755, Intel Xeon).", "PBEsol single point, with a search for lower electronic states, in the DFT code, 3 runs (132 to 133 atoms): 501 to 1,440 s each on 16 vCPUs (Intel Xeon).", "RPBE single point, with a search for lower electronic states, in the DFT code, 3 runs (132 to 133 atoms): 241 to 620 s each on 16 vCPUs (AMD EPYC, Intel Xeon).", "r²SCAN single point, with a search for lower electronic states, in the DFT code, 4 runs (133 atoms): 67 to 87 s each on one H100.", "PBEsol single point, with a search for lower electronic states, in the DFT code, 3 runs (133 atoms): 32 to 47 s each on one H100.", "RPBE single point, with a search for lower electronic states, in the DFT code, 3 runs (133 atoms): 31 to 36 s each on one H100."]}